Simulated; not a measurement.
{"formula": "Y3Zn4Ga2", "space_group": "C2/m", "property": "orbital make-up of the electronic states", "method": {"name": "r²SCAN, with Löwdin's projections of the states", "program": "our DFT code", "known_error": "In our tests on 61 crystals, our DFT code and VASP agreed within 0.05 eV on a centre and 1 point on a share nine times in ten, but another choice of orbitals often changes a share by 10 to 60% of itself, and typically moves a centre by 0.1 eV, or by 0.3 for an early metal's d and 0.7 for a metal's p."}, "notes": ["Our DFT code projects the states on free atoms' orbitals, made orthogonal by Löwdin's method, and our own script averages over energy, so counts and shares are approximate.", "A shell's centre is the mean energy of the middle 80% of its filled states, over all its element's atoms, and its marks are the means around their 10% and 90% points. Its count includes its share of the bonds, so a formally empty shell has one too.", "In our tests against measurement (in arXiv:1505.05245 and arXiv:2007.11150), r²SCAN put the d states of Zn and Cd 1.6 to 3.2 eV too high.", "Energies are from the Fermi level, and states are counted down to −17 eV. A shell may have gaps between its marks, so its centre is a mean and needn't be a level. Weight in a distant band can pull a mark far out, and the centre too.", "Densities of states are of both spins, and are converged to about 5%, except beside narrow peaks and in dips. Those at the Fermi level are averaged over about 0.1 eV, so beside a steep edge they take in its tail.", "The rest of the states lies in shells that aren't named, such as most elements' outer s, or in no orbital, as between the atoms. Most metals' empty p shells aren't projected on, so their neighbours' counts and shares take in part of that weight.", "The d shell of Y is wide enough to take in part of the neighbours' states, so its weight in the filled states and at the Fermi level can be too high."], "structure": {"cell": {"a": 10.51, "b": 4.361, "c": 8.405, "beta": 110.43}, "sites": [["Y", "2a", 0, 0, 0], ["Y", "4i", 0.3317, 0, 0.332], ["Zn", "4i", 0.0556, 0, 0.3912], ["Zn", "4i", 0.2803, 0, 0.9492], ["Ga", "4i", 0.3911, 0, 0.7247]], "relaxed_in": "r²SCAN", "starting_structure": "a calculated one from the Alexandria database"}, "values": {"filled_shells": {"Y 4d": {"electrons_per_atom": 2.4, "centre_eV": -2.05, "lower_mark_eV": -6.2, "upper_mark_eV": -0.2}, "Zn 3d": {"electrons_per_atom": 9.9, "centre_eV": -7.38, "lower_mark_eV": -7.8, "upper_mark_eV": -7.0}, "Ga 4s": {"electrons_per_atom": 1.3, "centre_eV": -6.61, "lower_mark_eV": -8.4, "upper_mark_eV": -3.1}, "Ga 4p": {"electrons_per_atom": 3.0, "centre_eV": -2.17, "lower_mark_eV": -5.6, "upper_mark_eV": -0.6}}, "states_at_the_fermi_level_per_eV_per_atom": 0.57, "mean_states_per_eV_per_atom_in_ranges_from_the_fermi_level": {"−1.5 to 0 eV": 0.58, "−0.3 to 0 eV": 0.52, "0 to 0.3 eV": 0.59, "0 to 1.5 eV": 0.43}, "shares_at_the_fermi_level_percent": {"Y 4d": 68, "Ga 4p": 13, "Zn 3d": 1, "the rest": 18}, "states_at_the_fermi_level_per_eV_per_atom_of_its_element": {"Y 4d": 1.15, "Zn 3d": 0.018, "Ga 4s": 0.011, "Ga 4p": 0.32}}, "ground_state": {"method": "r²SCAN", "program": "our DFT code", "energy_above_hull_meV_per_atom": 19, "magnetic_order": "none"}, "notes_on_the_results": {"notes": ["Within 1.5 eV of the Fermi level the density of states, per eV and atom and averaged over about 0.1 eV, is highest (0.69) at −1.05 eV. It stays above half of that from −2.08 to +0.93 eV, which reaches beyond those 1.5 eV. Within 1.5 eV of the Fermi level it is lowest (0.33) at +1.05 eV."]}, "run_times": {"this_property": ["Our DFT code, r²SCAN single point with density of states (9 atoms, 405 k-points, 2,601-point k-mesh for the density of states): 41 s on 16 vCPUs (AMD EPYC)."]}}